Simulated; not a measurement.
{"material": "amorphous Ta₂O₅", "defect": "Eu in place of Ta", "method": "These results are calculated by density functional theory, in the hybrid HSE06 unless a key names another functional. The film is modelled by 6 periodic cells, with no surface, which were chosen from 8 for a low energy and a wide gap. First the learned potential PET-MAD-S 1.6 quenched them from the melt at about 70 K/ps, with springs to keep hot anions from pairing. r²SCAN then aged each by keeping whichever of over 100 local disturbances lowered it, and r²SCAN+rVV10 relaxed it to zero stress. Plain r²SCAN then relaxed its atoms once more. Each site is a random Ta atom of a cell. The film only relaxes about the defect, and isn't melted or annealed with it, so an impurity that was there during growth may be bonded otherwise. Our plane-wave PAW DFT code relaxed each charge at fixed volume and spin, first in r²SCAN (500 eV) from distorted starts and from the neighbouring charges' structures, and then in HSE06 (450 eV) from the best of those, at Γ. Spin–orbit coupling and zero-point motion are left out. Charged cells have Kumagai and Oba's correction, and vertical levels that of Gake et al., both in our own code, with the film's dielectric constants from perturbation theory in r²SCAN, at Γ in one to three of its cells.", "known_error": "In our tests, mostly on vacancies, H and main-group guests in oxides and nitrides, a site's thermodynamic level in HSE06 moved by 0.05 eV in VASP at the same structures (root mean square), by 0.2 in a cell four times as large, and by 0.2 with 60% more starts, which moved a mean of six sites by 0.1. Most hardly moved, and a few by 1 eV or more. Those starts moved HSE06's vertical levels by 0.4 eV, and formation energies in both HSE06 and r²SCAN by 0.2, apart from two sites in Si₃N₄. Where we compared them, HSE06's gaps of such cells lay from about 1.5 eV under measured ones (SiO₂ and AlN) to about 1 over (Nb₂O₅), so whether a level near an edge is in a real film's gap isn't settled.", "check_against_measurements": "In HSE06, eleven vertical levels in amorphous oxides were 0.9 eV from measured absorption, photoemission and detrapping energies (root mean square), which misses our bar of 0.6, though an absorption also has the attraction that these leave out. The error in a change was 1.2 eV, against 2.1 for predicting none. HSE06's thermodynamic levels in two silicate glasses failed against redox potentials in melts: under 80% of pairs were in order, and changes were worse than predicting none. A melt compensates each charge and these cells don't, and the errors follow the defect's charge, by about 1 eV for each unit.", "warnings": ["Where a relaxed state has an unpaired hole on the film's anions, its spin was only tried parallel to the 4f shell's."], "definitions": "A level is the Fermi level at which two relaxed charges are equal in energy, whatever barrier lies between them. A vertical level keeps the atoms of its first charge, and has no attraction between electron and hole. Each method's edges are its own highest filled and lowest empty levels of the same cell with nothing added. They can be tail states, and they and the film's own traps can lie on the miscoordinated atoms that a fast quench leaves. U is the level at which a charge gains an electron less that at which it loses one. It is given only at sites where every carrier is on or beside the defect, and the spin on the Eu changes in both steps with no bond between anions made or broken, so its mean needn't be the difference of the mean levels. A carrier counts as spread if under about half of it lies in a sphere of 15 atoms' volume. So small a cell can't hold a shallow, hydrogen-like state. A state with no unpaired electron is spin-restricted. Each method has its own state of each charge, which is the lowest that it found, except that one with a spread carrier has to be 0.7 eV lower to count, and one with a carrier trapped elsewhere 0.5 eV. Charges that weren't tried can be lower, as the film itself can trap further carriers. A bond is any contact within 0.45 Å of the covalent radii's sum that no third atom bridges at over 80°. Formation energies have the Fermi level at the method's own valence edge, and exchange atoms with distorted bcc Eu and bcc Ta. They leave out what the glass itself gained, where undoing the defect shows a gain. If the Eu held all the change, its formal valence would be the charge plus 5. An atom's spin or share is that in its Voronoi cell.", "charges_tried": ["0", "−1", "−2", "−3"], "site": "2 of 6", "place_angstrom": [0.42, 0.71, 1.55], "bonds_of_the_Ta_that_was_there_in_r2scan": "O at 1.85, O at 1.91, O at 1.95, O at 2.02, O at 2.05, O at 2.08 Å", "the_host_cells_atoms_by_number_of_bonds_in_r2scan": {"O": {"2": 39, "3": 36}, "Ta": {"5": 3, "6": 19, "7": 7, "8": 1}}, "structure_before_relaxing_made_from_the_r2scan_host": {"lattice_angstrom": [[10.972, 0.326, 0.178], [0.326, 10.692, 0.306], [0.178, 0.302, 11.403]], "positions_angstrom": {"O1": [9.12, 1.11, 5.41], "O2": [6.64, 9.66, 9.04], "O3": [6.94, 6.23, 7.43], "O4": [2.41, 11.3, 6.2], "O5": [-0.69, 6.85, 5.86], "O6": [0.71, 10.57, 8.87], "O7": [4.7, 2.61, 10.35], "O8": [5.0, 7.22, 8.99], "O9": [5.05, 10.96, 4.93], "O10": [4.13, 5.21, 5.41], "O11": [1.78, 2.2, 9.85], "O12": [7.24, 2.14, 0.61], "O13": [6.12, 8.64, 3.87], "O14": [2.3, 6.56, 7.61], "O15": [3.1, 6.68, 10.69], "O16": [1.21, -0.17, 0.06], "O17": [9.2, 5.9, 4.28], "O18": [11.85, 8.94, 10.78], "O19": [10.72, 2.73, 11.84], "O20": [6.11, 3.66, 3.48], "O21": [3.36, 7.73, 4.37], "O22": [10.75, 1.38, 3.61], "O23": [0.74, 7.41, 3.54], "O24": [1.09, 4.45, 0.43], "O25": [10.9, 8.22, 8.24], "O26": [6.83, 5.93, 4.72], "O27": [7.34, 10.65, 6.46], "O28": [9.76, 2.86, 9.66], "O29": [2.49, 4.42, 9.53], "O30": [5.36, 8.13, 11.57], "O31": [5.08, 6.54, 2.51], "O32": [4.83, 9.87, 7.11], "O33": [9.37, 0.71, 1.64], "O34": [8.5, 4.32, 6.14], "O35": [7.92, 8.31, 6.05], "O36": [9.06, 9.84, 4.25], "O37": [0.17, 4.16, 8.31], "O38": [1.68, 2.04, 1.8], "O39": [10.62, 2.53, 6.91], "O40": [9.73, 5.13, 11.0], "O41": [7.64, 4.14, 8.94], "O42": [5.32, 7.67, 6.09], "O43": [-1.21, 10.54, 10.7], "O44": [2.3, 7.06, 1.43], "O45": [9.37, 5.84, 7.84], "O46": [1.03, 5.11, 5.94], "O47": [9.27, 8.24, 10.52], "O48": [0.05, 4.51, 2.79], "O49": [8.17, 2.11, 7.61], "O50": [3.13, 0.96, 8.37], "O51": [4.05, 9.06, 2.14], "O52": [7.53, 6.54, 10.31], "O53": [1.52, 9.93, 2.88], "O54": [2.13, 5.14, 3.78], "O55": [3.35, 3.11, 3.4], "O56": [2.87, 3.1, 7.06], "O57": [10.34, 6.9, 1.13], "O58": [4.72, 1.64, 1.7], "O59": [1.23, 2.74, 4.7], "O60": [5.44, 5.37, 10.97], "O61": [3.26, 9.29, 9.56], "O62": [6.61, 10.23, 1.36], "O63": [3.38, 4.55, 1.39], "O64": [5.05, 10.72, 10.9], "O65": [4.38, 2.5, 5.35], "O66": [4.72, 4.62, 8.47], "O67": [7.19, 1.25, 9.94], "O68": [7.52, 7.62, 1.45], "O69": [7.94, 5.13, 1.75], "O70": [11.21, 10.17, 6.13], "O71": [0.66, 6.06, 9.71], "O72": [6.82, 1.14, 3.43], "O73": [8.72, 3.01, 3.49], "O74": [9.09, 10.19, 8.16], "O75": [5.35, 1.66, 7.69], "Ta76": [2.46, 8.34, 2.86], "Ta77": [4.45, 6.31, 12.17], "Ta78": [7.82, 4.61, 3.48], "Ta79": [5.12, 9.08, 9.89], "Ta80": [0.24, 5.82, 4.24], "Ta81": [0.33, 6.09, 7.58], "Ta82": [2.77, 3.79, 5.21], "Ta83": [5.98, 8.61, 1.94], "Ta84": [0.95, 6.64, -0.04], "Ta85": [8.39, 6.34, 6.15], "Ta86": [1.78, 3.88, 2.24], "Ta87": [5.6, 1.16, 0.05], "Ta88": [11.29, 4.23, 10.46], "Ta89": [8.83, 1.56, -0.27], "Ta90": [9.37, 9.85, 6.15], "Ta91": [8.78, 6.74, 11.74], "Ta92": [8.68, 1.03, 3.46], "Ta93": [0.26, 1.14, 5.36], "Ta94": [10.26, 9.46, 9.58], "Ta95": [5.11, 2.06, 3.51], "Ta96": [3.45, 2.87, 8.94], "Ta97": [7.32, 11.47, 8.37], "Ta98": [3.45, 6.04, 8.92], "Ta99": [6.5, 5.53, 9.11], "Ta100": [6.09, 9.38, 5.7], "Ta101": [3.84, 0.93, 6.44], "Ta102": [4.97, 6.63, 4.59], "Ta103": [2.15, 10.82, 9.91], "Ta104": [9.28, 3.69, 7.79], "Eu105": [0.42, 0.71, 1.55]}}, "gap_in_hse06_ev": 4.84, "gap_in_r2scan_ev": 3.73, "levels": [{"charges": "0/−1", "above_valence_edge_in_hse06_ev": 2.28, "below_conduction_edge_in_hse06_ev": 2.57, "above_valence_edge_in_r2scan_ev": 1.31, "notes_on_hse06": ["Here the spin changes on the atoms beside the Eu, and hardly on the Eu itself."]}, {"charges": "−1/−2", "above_valence_edge_in_hse06_ev": 0.85, "below_conduction_edge_in_hse06_ev": 3.99, "above_valence_edge_in_r2scan_ev": 0.21, "notes_on_hse06": ["Here the spin changes on the atoms beside the Eu, and hardly on the Eu itself."]}, {"charges": "−2/−3", "above_valence_edge_in_hse06_ev": 4.42, "below_conduction_edge_in_hse06_ev": 0.42, "above_valence_edge_in_r2scan_ev": 3.11}, {"charges": "0/−2", "above_valence_edge_in_hse06_ev": 1.56, "below_conduction_edge_in_hse06_ev": 3.28, "above_valence_edge_in_r2scan_ev": 0.76}], "vertical_levels": [{"from_charge": "−1", "to_charge": "−2", "above_valence_edge_in_hse06_ev": 2.51, "below_conduction_edge_in_hse06_ev": 2.33}, {"from_charge": "−3", "to_charge": "−2", "above_valence_edge_in_hse06_ev": 3.35, "below_conduction_edge_in_hse06_ev": 1.5}], "states_in_hse06": [{"charge": "0", "unpaired_electrons": 6, "carriers": "on or beside the defect", "lowest_of_the_charges_tried_at_fermi_levels": "below 1.56 eV", "formation_energy_in_r2scan_ev": 4.58, "bonds_of_the_added_Eu": "O at 2.16, O at 2.21, O at 2.27, O at 2.29, O at 2.36, O at 2.39, O at 2.39 Å", "new_bonds_between_anions": ["O38–O55 at 1.47 Å"], "atoms_with_most_spin": [{"atom": "Eu105", "spin": 5.99}], "other_minima": [{"uncorrected_energy_over_this_in_hse06_ev": 1.31, "unpaired_electrons": 6, "carriers": "some trapped elsewhere in the film"}, {"uncorrected_energy_over_this_in_hse06_ev": 1.33, "unpaired_electrons": 8, "carriers": "some trapped elsewhere in the film"}], "unpaired_electrons_tried_in_either_method": [6, 8], "starts": {"HSE06": 3, "r²SCAN": 26}, "largest_force_ev_per_angstrom": 0.041, "relaxed_positions_of_atoms_that_moved_over_0.15_angstrom": {"O2": [6.43, 9.62, 8.81], "O8": [4.9, 7.09, 9.07], "O10": [4.18, 5.04, 5.31], "O12": [7.25, 2.11, 0.38], "O14": [2.36, 6.41, 7.42], "O15": [3.18, 6.65, 10.87], "O16": [1.59, -0.34, -0.12], "O18": [11.77, 9.06, 10.69], "O19": [10.78, 3.02, 11.89], "O21": [3.4, 7.54, 4.39], "O22": [10.76, 1.46, 3.79], "O24": [1.07, 4.73, 0.34], "O29": [2.41, 4.34, 9.65], "O31": [5.26, 6.53, 2.52], "O32": [4.67, 9.85, 6.88], "O38": [2.24, 2.42, 1.09], "O40": [9.9, 5.43, 10.78], "O43": [-1.27, 10.73, 10.63], "O44": [2.07, 7.36, 1.41], "O47": [9.18, 8.4, 10.51], "O50": [3.3, 0.95, 8.35], "O53": [1.85, 9.98, 3.37], "O54": [2.06, 5.01, 3.81], "O55": [2.27, 2.29, 2.56], "O57": [10.33, 7.05, 1.05], "O59": [1.28, 2.69, 4.88], "O60": [5.56, 5.18, 11.13], "O61": [3.27, 9.18, 9.36], "O63": [3.4, 4.8, 1.72], "O64": [5.0, 10.57, 10.92], "O65": [3.9, 2.48, 4.8], "O66": [4.58, 4.62, 8.63], "O67": [6.86, 1.06, 9.76], "O69": [8.05, 5.14, 1.64], "O71": [1.12, 6.32, 9.51], "O75": [5.42, 1.66, 7.26], "Ta77": [4.64, 6.29, 12.17], "Ta82": [2.53, 3.9, 5.42], "Ta84": [0.97, 6.83, -0.03], "Ta86": [1.68, 4.09, 2.06], "Ta87": [5.61, 1.02, -0.07], "Ta89": [8.99, 1.69, -0.11], "Ta91": [8.78, 6.87, 11.65], "Ta92": [8.84, 1.05, 3.51], "Ta93": [0.22, 1.06, 5.49], "Ta95": [5.27, 1.98, 3.41], "Ta97": [7.31, 11.45, 8.21], "Ta98": [3.23, 6.03, 9.0], "Ta101": [3.84, 0.96, 6.26], "Ta103": [2.21, 10.76, 9.78], "Eu105": [0.79, 0.74, 1.58]}}, {"charge": "−1", "unpaired_electrons": 7, "carriers": "on or beside the defect", "formation_energy_in_r2scan_ev": 5.9, "correction_included_in_hse06_ev": -0.04, "bonds_of_the_added_Eu": "O at 2.10, O at 2.21, O at 2.25, O at 2.30, O at 2.33, O at 2.35 Å", "atoms_with_most_spin": [{"atom": "Eu105", "spin": 6.0}, {"atom": "O16", "spin": 0.72, "from_the_added_atom_angstrom": 2.3, "bonds": "Ta at 1.95, Eu at 2.30 Å"}, {"atom": "O18", "spin": 0.24, "from_the_added_atom_angstrom": 3.8, "bonds": "Ta at 1.96, Ta at 2.12, Ta at 2.42 Å"}], "other_minima": [{"uncorrected_energy_over_this_in_hse06_ev": -0.31, "unpaired_electrons": 7, "carriers": "some trapped elsewhere in the film"}, {"uncorrected_energy_over_this_in_hse06_ev": -0.15, "unpaired_electrons": 7, "carriers": "some trapped elsewhere in the film"}], "unpaired_electrons_tried_in_either_method": [7], "starts": {"HSE06": 4, "r²SCAN": 11}, "largest_force_ev_per_angstrom": 0.031, "relaxed_positions_of_atoms_that_moved_over_0.15_angstrom": {"O6": [0.75, 10.51, 8.69], "O8": [4.91, 7.06, 9.05], "O11": [1.87, 1.89, 9.95], "O12": [7.12, 2.23, 0.46], "O14": [2.36, 6.43, 7.49], "O15": [3.19, 6.65, 10.83], "O16": [1.59, -0.77, -0.06], "O19": [10.59, 2.91, 11.78], "O24": [1.06, 4.61, 0.43], "O29": [2.41, 4.21, 9.64], "O33": [9.09, 0.89, 1.61], "O38": [1.75, 2.21, 1.67], "O40": [9.86, 5.4, 10.83], "O43": [-0.96, 10.67, 10.69], "O44": [2.15, 7.17, 1.47], "O47": [9.25, 8.4, 10.52], "O53": [1.75, 9.95, 3.24], "O57": [10.34, 7.03, 1.06], "O60": [5.6, 5.23, 11.1], "O61": [3.34, 9.13, 9.32], "O66": [4.6, 4.58, 8.62], "O67": [7.23, 1.08, 9.96], "O69": [8.06, 5.18, 1.67], "O71": [1.09, 6.21, 9.59], "Ta77": [4.61, 6.25, 12.17], "Ta91": [8.75, 6.89, 11.68], "Ta98": [3.25, 5.95, 9.02], "Ta103": [2.21, 10.62, 9.75], "Eu105": [0.46, 0.57, 1.44]}}, {"charge": "−2", "unpaired_electrons": 6, "carriers": "on or beside the defect", "lowest_of_the_charges_tried_at_fermi_levels": "above 1.56 eV and below 4.42 eV", "formation_energy_in_r2scan_ev": 6.11, "correction_included_in_hse06_ev": 0.08, "bonds_of_the_added_Eu": "O at 2.11, O at 2.16, O at 2.22, O at 2.28, O at 2.36, O at 2.37 Å", "atoms_with_most_spin": [{"atom": "Eu105", "spin": 6.0}], "unpaired_electrons_tried_in_either_method": [6], "starts": {"HSE06": 2, "r²SCAN": 11}, "largest_force_ev_per_angstrom": 0.027, "relaxed_positions_of_atoms_that_moved_over_0.15_angstrom": {"O12": [7.11, 2.24, 0.47], "O14": [2.34, 6.5, 7.46], "O15": [3.17, 6.72, 10.81], "O16": [1.64, -0.42, -0.09], "O19": [10.61, 2.87, 11.76], "O29": [2.46, 4.33, 9.66], "O33": [9.09, 0.9, 1.64], "O38": [1.75, 2.21, 1.68], "O40": [9.87, 5.37, 10.82], "O43": [-1.09, 10.64, 10.73], "O44": [2.12, 7.21, 1.45], "O47": [9.17, 8.38, 10.56], "O53": [1.78, 9.95, 3.29], "O60": [5.56, 5.27, 11.07], "O61": [3.29, 9.22, 9.37], "O66": [4.59, 4.65, 8.58], "O71": [1.09, 6.22, 9.55], "Ta98": [3.24, 6.04, 9.0], "Eu105": [0.48, 0.54, 1.46]}}, {"charge": "−3", "unpaired_electrons": 7, "carriers": "on or beside the defect", "lowest_of_the_charges_tried_at_fermi_levels": "above 4.42 eV", "formation_energy_in_r2scan_ev": 9.22, "correction_included_in_hse06_ev": 0.36, "bonds_of_the_added_Eu": "O at 2.25, O at 2.26, O at 2.35, O at 2.41, O at 2.46, O at 2.50 Å", "atoms_with_most_spin": [{"atom": "Eu105", "spin": 6.83}], "unpaired_electrons_tried_in_either_method": [7], "starts": {"HSE06": 1, "r²SCAN": 9}, "largest_force_ev_per_angstrom": 0.032, "relaxed_positions_of_atoms_that_moved_over_0.15_angstrom": {"O2": [6.58, 9.58, 8.92], "O12": [7.06, 2.3, 0.41], "O14": [2.35, 6.49, 7.45], "O15": [3.17, 6.75, 10.83], "O16": [1.82, -0.46, -0.18], "O19": [10.53, 2.95, 11.78], "O21": [3.41, 7.64, 4.48], "O24": [1.02, 4.61, 0.42], "O29": [2.45, 4.35, 9.7], "O33": [8.94, 0.94, 1.64], "O38": [1.71, 2.21, 1.62], "O40": [9.88, 5.43, 10.79], "O43": [-1.08, 10.68, 10.74], "O44": [2.09, 7.28, 1.46], "O47": [9.14, 8.42, 10.59], "O53": [1.85, 9.97, 3.44], "O60": [5.55, 5.26, 11.07], "O61": [3.31, 9.21, 9.28], "O66": [4.57, 4.66, 8.59], "O71": [1.13, 6.27, 9.54], "O72": [6.82, 1.27, 3.56], "O75": [5.44, 1.58, 7.54], "Ta76": [2.47, 8.37, 3.06], "Ta98": [3.22, 6.06, 9.01], "Ta103": [2.24, 10.77, 9.77], "Eu105": [0.42, 0.38, 1.38]}}]}